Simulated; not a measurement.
{"formula": "C4H12AgCsN2O8S4", "space_group": "C2/c", "property": "orbital make-up of the electronic states", "method": {"name": "r²SCAN+rVV10, with Löwdin's projections of the states", "program": "our DFT code", "known_error": "In our tests on 61 crystals, our DFT code and VASP agreed within 0.05 eV on a centre and 1 point on a share nine times in ten, but another choice of orbitals often changes a share by 10 to 60% of itself, and typically moves a centre by 0.1 eV, or by 0.3 for an early metal's d and 0.7 for a metal's p."}, "notes": ["Our DFT code projects the states on free atoms' orbitals, made orthogonal by Löwdin's method, and our own script averages over energy, so counts and shares are approximate.", "A shell's centre is the mean energy of the middle 80% of its filled states, over all its element's atoms, and its marks are the means around their 10% and 90% points. Its count includes its share of the bonds, so a formally empty shell has one too.", "Energies are from the valence-band top, and states are counted down to −12 eV, or −17 for Cs 5p. A shell may have gaps between its marks, so its centre is a mean and needn't be a level. Weight in a distant band can pull a mark far out, and the centre too.", "The shares of the highest filled and the lowest empty state are means over any states that are degenerate with them. Those within 0.3 eV can differ, since a flatter band nearby can outweigh that state.", "The empty d shell of Cs isn't projected on, so the other atoms' shares take in part of that weight.", "These states are calculated without spin–orbit coupling, which would split Cs 5p.", "The remaining notes are on the crystal's structure and ground state.", "r²SCAN+rVV10 puts Cu's and Ag's filled d levels too high, so such a compound's gap is typically 0.6 to 1.1 eV too narrow, and can close."], "caution": "Some of these results are doubtful; see the notes after them.", "structure": {"cell": {"a": 19.081, "b": 5.397, "c": 16.144, "beta": 117.83}, "sites": [["Cs", "4e", 0, 0.1505, 0.25], ["Ag", "4a", 0, 0, 0], ["C", "8f", 0.1647, 0.42, 1.0009], ["C", "8f", 0.1783, 0.2385, 0.7579], ["O", "8f", 0.0284, 0.3428, 0.6669], ["O", "8f", 0.1229, 0.3454, 0.1679], ["O", "8f", 0.1284, 0.121, 0.4506], ["O", "8f", 0.2363, 0.206, 0.6097], ["N", "8f", 0.0908, 0.2671, 0.5671], ["H", "8f", 0.1066, 0.3673, 0.9454], ["H", "8f", 0.1646, 0.0412, 0.7515], ["H", "8f", 0.182, 0.2992, 0.0612], ["H", "8f", 0.1802, 0.3173, 0.821], ["H", "8f", 0.2092, 0.4213, 0.9765], ["H", "8f", 0.2342, 0.2705, 0.7569], ["S", "8f", 0.1015, 0.3947, 0.6628], ["S", "8f", 0.1597, 0.2735, 0.5342]], "relaxed_in": "r²SCAN+rVV10", "starting_structure": "a measured one from the Crystallography Open Database"}, "values": {"filled_shells": {"Cs 5p": {"electrons_per_atom": 6.0, "centre_eV": -6.6, "lower_mark_eV": -7.2, "upper_mark_eV": -5.4}, "Ag 4d": {"electrons_per_atom": 9.8, "centre_eV": -1.69, "lower_mark_eV": -3.2, "upper_mark_eV": -0.3}, "C 2p": {"electrons_per_atom": 3.4, "centre_eV": -5.09, "lower_mark_eV": -7.3, "upper_mark_eV": -2.3}, "O 2p": {"electrons_per_atom": 4.8, "centre_eV": -3.42, "lower_mark_eV": -7.0, "upper_mark_eV": -1.6}, "N 2p": {"electrons_per_atom": 4.2, "centre_eV": -3.89, "lower_mark_eV": -10.2, "upper_mark_eV": -0.7}, "H 1s": {"electrons_per_atom": 0.6, "centre_eV": -5.57, "lower_mark_eV": -8.9, "upper_mark_eV": -3.4}, "S 3p": {"electrons_per_atom": 1.5, "centre_eV": -7.05, "lower_mark_eV": -10.5, "upper_mark_eV": -4.4}}, "shares_within_0.3_eV_of_the_valence_band_top_percent": {"Ag 4d": 47, "O 2p": 16, "N 2p": 14, "C 2p": 2, "S 3p": 1, "the rest": 19}, "shares_within_0.3_eV_of_the_conduction_band_bottom_percent": {"S 3p": 8, "O 2p": 5, "Ag 4d": 4, "H 1s": 3, "N 2p": 3, "C 2p": 1, "the rest": 75}, "shares_of_the_highest_filled_state_percent": {"Ag 4d": 46, "O 2p": 19, "N 2p": 13, "C 2p": 2, "S 3p": 1, "the rest": 18}, "shares_of_the_lowest_empty_state_percent": {"S 3p": 6, "H 1s": 5, "Ag 4d": 4, "O 2p": 4, "N 2p": 2, "C 2p": 1, "the rest": 78}}, "ground_state": {"method": "r²SCAN+rVV10", "program": "our DFT code", "energy_above_hull_meV_per_atom": 248, "magnetic_order": "none"}, "notes_on_the_results": {"notes": ["What a shell has below the lowest energy that is counted, as in the 2s bands of N, O and F, is left out, so its count can be short. That limit may run through a band here, so the marks and centres of N 2p and S 3p may depend on it.", "Cs 5p nowhere holds most of the states, so it has no band of its own.", "The rest of the states lies in shells that aren't named, such as most elements' outer s, or in no orbital, as between the atoms. At the conduction-band bottom it is so large that the named shells are a poor description. Most metals' empty p shells aren't projected on, so their neighbours' counts and shares take in part of that weight."]}, "run_times": {"this_property": ["Our DFT code, r²SCAN+rVV10 single point with density of states (64 atoms, 5×5×5 k-mesh, 11×11×11 k-mesh for the density of states): 6.5 min on 16 vCPUs (AMD EPYC)."]}}